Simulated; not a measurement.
{"formula": "Au3Sb2", "space_group": "R-3m", "property": "Mössbauer parameters", "of": {"nucleus": "197Au"}, "method": {"name": "r²SCAN", "program": "dft", "known_error": "Those of linear gold(I) were 11 to 38% too small, and those of square-planar gold(III) up to 1.9 mm/s off, most of all where the measured one is near zero."}, "notes": ["Spin–orbit coupling is left out, which can move the gradients at and beside Au and Sb. In our tests it moved some heavy elements' by next to nothing, and Bi's in Bi₂Se₃ by over half.", "The line was fitted to shifts from −1.47 to +2.45 mm/s, so one outside that range may be further off."], "caution": "Some of these results are doubtful; see the notes after them.", "structure": {"cell": {"a": 4.027, "c": 23.973}, "sites": [["Au", "3a", 0, 0, 0], ["Au", "6c", 0, 0, 0.1987], ["Sb", "6c", 0, 0, 0.4038]], "relaxed_in": "r²SCAN", "starting_structure": "a calculated one from the Alexandria database"}, "values": {"sites": {"Au1": {"isomer_shift_mm_per_s": null, "quadrupole_splitting_mm_per_s": 0.08}, "Au2": {"isomer_shift_mm_per_s": null, "quadrupole_splitting_mm_per_s": 0.15, "Vzz_1e21_V_per_m2": 1.39, "asymmetry": 0, "Vzz_axis": "along c"}}}, "ground_state": {"method": "r²SCAN", "program": "dft", "energy_above_hull_meV_per_atom": 33, "magnetic_order": "none"}, "notes_on_the_results": {"notes": ["The parameters are for atoms at rest. Velocities are for the γ ray of 77.3 keV. The splitting has the sign of eQVzz, for the ground level's tabulated quadrupole moment Q of +547 mb (Stone, IAEA, INDC(NDS)-0833, 2021). A site's number counts its element's sites in the structure's order.", "At Au1 the isomer shift comes out as +4.00 mm/s.", "At Au1, a coarser mesh of k-points changes the quadrupole splitting by 0.03 mm/s.", "So its gradient, in 10²¹ V/m², isn't given as a value: Vzz = +0.74 along c and η = 0.", "At Au2 the isomer shift comes out as +3.17 mm/s.", "At Au2, a coarser mesh of k-points changes the quadrupole splitting by 0.01 mm/s.", "By Löwdin's projections in the DFT code, Au1's d orbitals hold 9.63 electrons, and dxy + dx²−y² − (dxz + dyz)/2 − dz² is 0.00, with z along the axis of Vzz; Au2's d orbitals hold 9.65 electrons, and dxy + dx²−y² − (dxz + dyz)/2 − dz² is −0.01, with z along the axis of Vzz. These counts move charge from anions to cations, so they compare only between sites with like neighbours, and to about 0.03 electron. A positive imbalance makes Vzz more positive, but uneven p orbitals, which aren't counted, often outweigh it.", "The isomer shift is against a source in Pt, from the density at the nucleus by a straight line that is fitted to the measured shifts of 12 sites. It misses those by nearly a fifth of their range, so the shift isn't given as a value."]}, "run_times": {"this_property": ["r²SCAN single point with electric field gradients (5 atoms, 4,000 k-points): 34 s on 4 vCPUs (Intel Xeon).", "r²SCAN single point with electric field gradients on a coarser k-mesh as a check (5 atoms, 2,048 k-points): 47 s on 4 vCPUs (Intel Xeon).", "r²SCAN single point (5 atoms, 864 k-points): 15 s on 4 vCPUs (AMD EPYC).", "Together these used 6.4 vCPU-minutes."]}}